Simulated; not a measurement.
{"formula": "Pb(OH)Br", "space_group": "Pnma", "property": "Bader charges", "method": {"name": "r²SCAN, with Bader's analysis of the density", "program": "our DFT code", "known_error": "In our tests on over 100 crystals, our DFT code's and VASP's mean charges of an element differed by 0.01 e in the median, and by about 0.3 e at most, in perchlorates, where our DFT code's match a calculation with all the electrons."}, "notes": ["A Bader charge is not an oxidation state: in a salt it's usually smaller, and in an alloy it also counts how the atoms share the space.", "Our own script averages the atoms' charges, and gives any maximum of the density on a bond between two like atoms of a non-metal or metalloid to those atoms.", "The values leave out spin–orbit coupling.", "The remaining notes are on the crystal's structure and ground state.", "The gap in r²SCAN is typically 20 to 30% too narrow, by our tests.", "With spin–orbit coupling a gap in r²SCAN is usually too narrow, so it needn't be nearer the real one than the gap without."], "values": {"mean_charges_e": {"Pb": 1.36, "O": -1.24, "H": 0.57, "Br": -0.69}, "mean_basin_volumes_Å3": {"Pb": 23.7, "O": 14.9, "H": 2.6, "Br": 35.8}}, "structure": {"cell": {"a": 7.447, "b": 4.11, "c": 10.078}, "sites": [["Pb", "4c", 0.1954, 0.25, 0.0822], ["O", "4c", 0.3794, 0.25, 0.4612], ["H", "4c", 0.3018, 0.25, 0.3842], ["Br", "4c", 0.4418, 0.25, 0.8187]], "relaxed_in": "r²SCAN", "starting_structure": "a calculated one from the Materials Project"}, "ground_state": {"method": "r²SCAN", "program": "our DFT code", "energy_above_hull_meV_per_atom": 0, "magnetic_order": "none"}, "run_times": {"this_property": ["Our DFT code, r²SCAN single point with Bader charges (16 atoms, 120 k-points): 16 s on 4 vCPUs (AMD EPYC)."]}}